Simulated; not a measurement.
{"film": "amorphous In–Ga oxide (In:Ga = 2:1)", "defect": "an oxygen vacancy", "method": "Plane-wave PAW DFT in VASP 6.6.1, with the potentials In_d, Ga_d_GW, Zn, O and H, at 450 eV, in a periodic amorphous cell of about 72 metal atoms, made self-consistent at the one k-point (¼, ¼, ¼). Each run begins with a rough one in PBEsol, which in a charged cell gives a BRMIX warning, as it starts from neutral atoms. Every run is a single point at a structure that r²SCAN relaxed in our DFT code, in a cell that a learned potential had quenched. A defect's structure is a minimum from a search about one site. It needn't be the lowest there, nor its charge the stable one. The cell has one defect for about 100 O, and a uniform background cancels any charge. Its O are matched to the perfect film's by the least movement, which also names any vacant site, and a distance from the defect is from the nearest of that site and its H. r²SCAN and LAK are meta-GGAs, and HSE06 is a screened hybrid. A shift is a core electron's binding energy, as XPS sees it, less its element's mean in the perfect cell. An initial-state shift has no hole, and is that of the depth of r²SCAN's 1s level, for the metals too. A shift with the hole comes from the cost in total energy of taking an electron from one atom's O 1s, In 3d, Ga 2p or Zn 2p shell and out of the cell, while the valence electrons relax, without spin, and the atoms and the other core electrons are held. That cost less the 1s level's depth is set against its mean over eight O, or two atoms of that metal, drawn at random from the perfect cell, and the difference is added to the initial-state shift. A defect's cell is aligned with the perfect one on the levels of the half of the atoms that lie furthest from the defect. The atoms described are any hydroxyl's O, the nearest metal to any H on metal and, where electrons are trapped, the nearby metal or pair of metals whose spheres gain most s electrons in r²SCAN. Beside an H, those must also match the metals that hold the electrons in our DFT code. If that leaves no O or no metal, the most changed one is added, which is that within 4 Å whose 1s level the defect moves most, up or down. In, Ga and Zn count as bonded to O within 2.65, 2.35 and 2.5 Å, and to H within 2.45, 2.2 and 2.25, and H to O within 1.3.", "film's_making": "The film is modelled by 8 cubic, periodic and stoichiometric cells of 180 atoms, with no surface and no hydrogen of their own. A learned potential cooled each from a melt, at 10 K/ps from 1,900 to 700 K, at no pressure. r²SCAN relaxed the cells to zero pressure, though a cube keeps a shear stress of about 1 GPa, and aged them: it put a vacancy (neutral, and +2) or a proton at each O, or a hydride beside each metal atom, relaxed, undid that and relaxed again, and kept any form that was over 0.04 eV lower with no O–O or metal–metal bond. A wider search can still find lower ones. A sputtered or ALD film isn't made so, and its structure may differ.", "known_errors": "An initial-state shift can have the wrong sign beside a defect: in our first 450 or so defects, r²SCAN's hole added 0.4 to 1.0 eV at a hydroxyl, and took 0.3 to 1.0 eV from a metal with trapped electrons, 0.2 ± 0.1 from a hydride's metal and 0.1 ± 0.2 from an O beside a vacancy. Beside a charged defect that was alone, with no free carriers, the shifts would be roughly 0.2 eV higher for each positive charge and lower for each negative one, which can be 100% of them, and that isn't added. The few drawn atoms leave the zero of the shifts with a hole unsure by about 0.04 eV, or 8% of a shift of 0.5 eV. In five defects' cells, a cutoff of 600 eV or four k-points moved r²SCAN's shifts by at most 0.01 eV, or 2% of their mean size. Between gases, such shifts were within about 5% of those of PySCF with all electrons, though each metal had only two or three gases. No larger cell was tried, and no second code has repeated a film.", "lab_check": "Against hydroxyls' measured O 1s shifts in eight crystalline hydroxides and oxyhydroxides, r²SCAN's were 14% (0.16 eV) off on average, mostly too small, which passes our bar of 25%. LAK's and HSE06's were 12% off. In amorphous InGaZnO₄, ZnGa₂O₄ and ZnAl₂O₄, seven separations of O 1s from a metal's line, less the same in that metal's own oxide, were 92% (0.23 eV) off in r²SCAN, which misses that bar, though the sources themselves scatter by 0.1 to 0.3 eV. The shifts of metal–metal bonds in GaSe and InSe had the right sign and were 33% too small, but are too few for a test. No shift at a vacancy or a hydride was checked.", "series": "XPS shifts: oxygen vacancies in amorphous In–Ga oxide (In:Ga = 2:1)", "cell": {"name": "cell 2, site 101", "atoms_with_no_defect": "In48 Ga24 O108", "side_Å": 13.15, "film's_density_g/cm³": 6.44}, "charge": "+2", "metals_about_the_vacant_site_in_the_perfect_film": "In2Ga2", "atoms_within_4_Å_of_the_defect_or_described_below,_by_their_numbers_in_this_cell,_xyz_in_Å": "the vacant site: 0.00 0.00 0.00; Ga 56: -0.83 1.09 -1.76; O 136: 0.85 0.47 -2.02; O 146: -2.08 -0.27 -1.50; O 174: 1.60 1.95 0.73; In 44: 2.02 -1.13 -1.25; In 40: -0.43 2.27 1.37; Ga 69: -0.99 -1.10 2.27; O 135: -0.70 2.56 -0.69; O 111: -1.29 0.74 2.40; O 108: -1.64 -2.20 1.04; O 144: 0.40 -2.34 -1.82; O 151: 0.74 -0.91 2.83; O 91: 3.03 -0.77 0.58; O 162: 1.16 -3.01 0.74; Ga 64: 3.03 0.96 1.28; Ga 53: -0.41 -3.40 -0.26; In 41: -3.23 -1.53 -0.30; In 18: -1.30 -1.71 -2.94; In 29: 1.79 3.40 -0.83; O 78: -2.01 -3.13 -1.36", "atoms": [{"line": "O 1s of atom 136", "is": "the most changed O within 4 Å", "neighbours_(and_how_many_O_each_metal_has)": "Ga at 1.81 Å (4 O), In at 2.13 Å (5 O), In at 2.15 Å (7 O)", "from_the_defect_Å": 2.25, "in_the_perfect_film": "Ga at 1.84 Å (5 O), In at 2.06 Å (7 O), In at 2.13 Å (6 O)", "moved_from_there_Å": 0.42, "initial-state_shift_in_r²SCAN_eV": 0.04, "of_which_the_change_from_the_perfect_film_eV": 0.62, "shift_with_the_hole_eV": {"r²SCAN": 0.12, "LAK": 0.14, "HSE06": 0.11}}, {"line": "Ga 2p of atom 69", "is": "the most changed metal within 4 Å", "neighbours": "O at 1.77, 1.83, 1.87 and 1.91 Å; nearest metal In at 2.65 Å", "from_the_defect_Å": 2.71, "in_the_perfect_film": "O at 1.82, 1.83, 1.84 and 1.90 Å; nearest metal In at 2.85 Å", "moved_from_there_Å": 0.88, "initial-state_shift_in_r²SCAN_eV": 0.25, "of_which_the_change_from_the_perfect_film_eV": 0.59, "shift_with_the_hole_eV": {"r²SCAN": 0.28, "LAK": 0.25, "HSE06": 0.29}}], "other_atoms_within_4_Å": {"columns": "the atom (and its neighbours), its distance from the defect in Å, its initial-state shift in r²SCAN, and the change in that from the perfect film, in eV", "rows": ["Ga 56 (4 O, was 5 O) 2.23 0.04 0.39", "O 146 (In2Ga, was In2Ga2) 2.58 0.46 0.09", "O 174 (In2Ga) 2.62 0.18 0.32", "In 44 (5 O, was 6 O) 2.63 0.23 0.20", "In 40 (5 O, was 6 O) 2.69 -0.04 0.25", "O 135 (In3Ga) 2.75 0.35 0.29", "O 111 (In2Ga) 2.82 0.20 0.34", "O 108 (In2Ga2) 2.93 0.72 0.39", "O 144 (In3Ga) 2.99 0.16 0.16", "O 151 (In2Ga) 3.06 -0.15 0.24", "O 91 (In2Ga) 3.19 0.55 0.24", "O 162 (InGa2) 3.31 -0.54 0.04", "Ga 64 (4 O) 3.43 -0.05 0.12", "Ga 53 (6 O) 3.44 0.07 0.06", "In 41 (6 O) 3.59 0.28 0.14", "In 18 (6 O) 3.64 0.20 0.06", "In 29 (6 O) 3.93 0.08 0.06", "O 78 (In3Ga) 3.95 -0.10 0.14"]}, "initial-state_shifts_in_r²SCAN_of_the_cell's_107_O": {"mean_change_from_the_perfect_film_of_the_11_within_4_Å_eV": 0.26, "greatest_eV": {"here": 0.93, "at_the_same_sites_in_the_perfect_film": 0.73}, "number_over_+0.8_eV": {"here": 1, "at_the_same_sites_in_the_perfect_film": 0}}, "rough_addition_to_the_shifts_beside_the_defect_if_it_were_alone,_with_no_background_or_free_carriers,_as_a_point_charge_in_the_film's_calculated_static_permittivity_eV": 0.34, "mean_seconds_for_one_hole_on_16_vCPUs,_with_the_last_two_starting_from_r²SCAN's_orbitals": {"the start in PBEsol": 270, "r²SCAN": 540, "LAK": 874, "HSE06": 2712}, "run_times": ["r²SCAN ground state, with core levels and field gradients, in VASP, 2 runs (179 to 180 atoms): 674 to 943 s each on 16 vCPUs (AMD EPYC).", "single points with a core hole in r²SCAN, then LAK, then HSE06, in VASP, 2 runs (179 atoms): 3,786 to 5,009 s each on 16 vCPUs (Intel Xeon).", "LAK ground state, with core levels and field gradients, in VASP (179 atoms): 1,097 s on 16 vCPUs (AMD EPYC).", "HSE06 ground state, with core levels and field gradients, in VASP (179 atoms): 3,426 s on 16 vCPUs (AMD EPYC)."]}